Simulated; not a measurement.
{"formula": "SrAu6Ga2", "space_group": "C2/m", "property": "plasma frequency and Fermi velocity", "method": {"name": "r²SCAN", "program": "The DFT code and BoltzTraP2 26.3.1", "known_error": "In our tests on 28 metals, its plasma frequencies missed the measured ones by 13% in the median and were mostly too high, most of all in the magnets Fe and FeSn, at 1.7 and 2.6 times the measured."}, "notes": ["BoltzTraP2 interpolated the bands from 2410 irreducible k-points. The sums over the Fermi surface are at 300 K, without spin–orbit coupling. The plasma frequency is Drude's, unscreened. All electrons are taken to have one mean free path λ, which isn't calculated. Correlations that make electrons heavier are left out."], "structure": {"cell": {"a": 9.908, "b": 6.983, "c": 5.416, "beta": 95.32}, "sites": [["Sr", "2a", 0, 0, 0], ["Au", "4h", 0, 0.2865, 0.5], ["Au", "8j", 0.2416, 0.2911, 0.2534], ["Ga", "4i", 0.3851, 0, 0.1119]], "relaxed_in": "r²SCAN", "starting_structure": "a calculated one from the Alexandria database"}, "values": {"plasma_frequency_eV": 5.31, "rms_fermi_velocity_1e5_m_per_s": 8.66, "resistivity_times_mean_free_path_1e-16_ohm_m2": 16.1, "lowest_plasma_frequency_eV": 4.81, "highest_plasma_frequency_eV": 5.94, "resistivity_times_mean_free_path_along_best_axis_1e-16_ohm_m2": 13.4, "resistivity_times_mean_free_path_along_worst_axis_1e-16_ohm_m2": 19.4}, "ground_state": {"method": "r²SCAN", "program": "dft", "energy_above_hull_meV_per_atom": 63, "magnetic_order": "none"}, "notes_on_the_results": {"notes": ["The plasma frequency is 5.94 eV at 2° from [101], 5.10 at 27° from c and 4.81 along b, with a root mean square of 5.31. On their own k-mesh, these sums have 0.30 states per eV and atom at the Fermi level.", "The resistivity times λ is 13.4 × 10⁻¹⁶ Ω m² along [101], 16.5 at 26° from c and 19.4 along b, with a harmonic mean of 16.1."]}, "run_times": {"this_property": ["r²SCAN single point with band energies, 9 runs (9 atoms, 240 k-points): from 13 s (bands at 117 k-points) to 73 s (bands at 803 k-points) on 16 vCPUs (AMD EPYC), summing to 4.6 min.", "BoltzTraP2, band interpolation and Boltzmann transport, 4 runs (9 atoms, 4 bands): from 7 s (117 irreducible k-points) to 45 s (2,410 irreducible k-points) on 4 vCPUs (AMD EPYC), summing to 76 s.", "Together these used 79 vCPU-minutes."]}}